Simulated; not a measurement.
{"formula": "CdIn2GeAs4", "space_group": "I-42m", "property": "point defect", "of": {"defect": "Ge on In's site"}, "method": {"name": "HSE06 supercell at one k-point, with the atoms held where r²SCAN+rVV10 left them after a search in PBEsol, and corrected for its size", "program": "VASP 6.6.1, with our DFT code for the band gap and the permittivities, and pydefect 0.10.1 for the correction", "known_error": "This sort of defect wasn't checked systematically, but donors' levels deeper than 0.1 eV were 0.3 eV from measured ones on average, and anion vacancies' 0.5 eV."}, "notes": ["Charges from +1 to −1 were calculated, in a supercell of 48 atoms whose images lie 11.2 Å apart. There, at one mean-value k-point, away from Γ, VASP relaxed eight defect structures with PBEsol, and then, with r²SCAN+rVV10, the best at each charge that the defect held. A relaxation stops, often at its first step in the second functional, once it is predicted to gain under 4 meV more in the first or 8 meV in the second, and that gain is counted. One that runs out of steps may have up to 50 meV left. The size correction (after Kumagai and Oba) uses a static permittivity of 15.4 to 15.5 by axis, from our DFT code's perturbation theory with r²SCAN. That functional gives this crystal a direct gap of only 0.16 eV, so the permittivity is a rough one, from a coarse k-mesh that avoids the points of high symmetry.", "A shallow level's depth isn't the hybrid's own, since the model takes its mass and permittivity from the study in r²SCAN."], "caution": "Some of these results are doubtful; see the notes after them.", "values": {"host_band_gap_eV": 0.47, "stable_charges": [1, 0], "transition_levels": [{"charges": "+1/0", "above_valence_band_eV": 0.47, "below_conduction_band_eV": 0.0, "kind": "shallow donor"}]}, "structure": {"cell": {"a": 6.024, "c": 11.69}, "sites": [["Cd", "2a", 0, 0, 0], ["In", "4d", 0, 0.5, 0.25], ["Ge", "2b", 0, 0, 0.5], ["As", "8i", 0.235, 0.235, 0.3811]], "relaxed_in": "r²SCAN+rVV10", "starting_structure": "a calculated one from the Alexandria database"}, "ground_state": {"method": "r²SCAN+rVV10", "program": "our DFT code", "energy_above_hull_meV_per_atom": 6, "magnetic_order": "none"}, "notes_on_the_results": {"notes": ["VASP then ran HSE06 on two of the defect's structures and on the perfect cell, with the atoms held. Those are the states that were stable in r²SCAN or might become so, and the hybrid hasn't tested any other charge. The valence-band top is the perfect cell's highest level, moved by r²SCAN's step from its k-point to the true top, and the gap of 0.5 eV is HSE06's by our DFT code.", "As the Fermi level rises through the gap, the defect's charge goes from +1 to 0. (+1/0) is shallow: no deeper state of its electron was found, and a hydrogen-like model with a calculated band mass of 0.051 free-electron masses binds it by under 0.01 eV. No negative state was found to be stable in the gap.", "Counting from the valence-band top, the study from r²SCAN+rVV10's energies, in the same gap, has (+1/0) shallow, under 0.01 eV from the conduction-band bottom by a hydrogen-like model.", "At a charge of +1, it has 4 As at 2.48 Å, where In had 4 As at 2.63 Å.", "With so narrow a gap in r²SCAN the bands are far from parabolic, so the band mass is rough, and so is a shallow level's depth. Only the nearest neighbours are listed, so longer bonds may be left out.", "The remaining notes are on the crystal's structure and ground state.", "In r²SCAN+rVV10, a gap as narrow as this crystal's is often half the real one, or less."]}, "run_times": {"this_property": ["Our DFT code, r²SCAN single point, 2 runs (8 atoms): 11 s (75 k-points) and 14 s (200 k-points) on 4 vCPUs (AMD EPYC).", "Our DFT code, r²SCAN single point with band energies, 5 runs (8 atoms, 5×5×5 k-mesh): from 8 s (bands at 4 k-points) to 22 s (bands at 70 k-points) on 4 vCPUs (AMD EPYC), summing to 64 s.", "Our DFT code, HSE06 single point (8 atoms, 75 k-points): 41 s on 16 vCPUs (AMD EPYC).", "Our DFT code, HSE06 single point with band energies (8 atoms, 75 k-points, bands at 3 k-points): 69 s on 16 vCPUs (AMD EPYC).", "Our DFT code, r²SCAN DFPT permittivity and Born charges with their ground state (8 atoms, 75 k-points): 11 min on 4 vCPUs (AMD EPYC).", "Our DFT code, r²SCAN DFPT Γ-point phonons with their ground state (8 atoms, 75 k-points): 10 min on 16 vCPUs (AMD EPYC).", "pydefect, finite-size charge corrections, 9 runs: 2 to 4 s each on 4 vCPUs, summing to 21 s.", "Its runs, timed or not, include those on the perfect crystal, and the semilocal search for the defect's structures."]}}